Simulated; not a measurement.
{"formula": "Pt2Si", "space_group": "I4/mmm", "property": "dilute substitutional solute", "of": {"solute": "As"}, "method": {"name": "r²SCAN supercell, relaxed in a fixed cell and corrected for its strain", "program": "our DFT code", "known_error": "In pure non-magnetic metals, plain r²SCAN missed 22 measured heats of solution by 0.13 eV on average and up to 0.5, 32 changes of volume by 0.6 Å³ and up to 3.8, with transition metals' the worst, and 18 bindings with a vacancy by 0.07 eV and up to 0.2, and all three heats at saturation were 0.3 to 0.7 eV too high; no compound was checked."}, "notes": ["One atom of As took the place of one of Si or Pt in a supercell of 48 atoms that repeats every 9.9 Å, and the atoms were relaxed in the fixed cell. Each of two unlike sites was calculated.", "No site between the atoms was calculated. Each relaxation kept its starting symmetry, so a lower form with less would have been missed. Zero-point motion and the entropy of vibrations are left out.", "The values leave out spin–orbit coupling."], "structure": {"cell": {"a": 3.945, "c": 5.952}, "sites": [["Pt", "4d", 0, 0.5, 0.25], ["Si", "2a", 0, 0, 0]], "relaxed_in": "r²SCAN", "starting_structure": "a measured one from the Crystallography Open Database"}, "values": {"replaces": "Si", "heat_of_solution_from_its_element_eV": 0.17, "chemical_potential_of_the_replaced_atom_for_that_heat_from_its_element_eV": -1.88, "heat_of_solution_at_saturation_eV": 0.95, "change_of_volume_Å3_per_solute_atom": 4.8}, "ground_state": {"method": "r²SCAN", "program": "our DFT code", "energy_above_hull_meV_per_atom": 0, "magnetic_order": "none"}, "repeats": [{"of": "a solute", "report": ["As as a solute, by VASP in r²SCAN, with the atoms where our DFT code left them, and our DFT code's values in brackets: its heat of solution is 0.12 eV (0.17), its heat at saturation is 0.90 eV (0.95) and it changes the volume by 4.6 Å³ (4.8).", "Only the sites that gave those values were repeated. The repeat keeps the first calculation's atoms and supercell, so it doesn't show whether a lower form was missed, or test the supercell's size. It takes the first calculation's corrections for finer k-points and for the cell's swelling, its bulk modulus, and its chemical potentials as counted from the elements."], "run_times": {"this_calculation": ["Our DFT code, r²SCAN single point (3 atoms, 432 k-points): 3 s on 4 vCPUs (Intel Xeon 6975P-C)."]}}], "notes_on_the_results": {"notes": ["Its heat of solution on Si is 0.17 eV, counted from black As (space group Cmce, not its usual form). That is for the growth of the host that favours the solute most, with a chemical potential, counted from the element at 0 K, of −1.88 eV for Si, in equilibrium with solid Pt₅Si₂ from our own calculations. It would be 2.11 eV on Pt, in the growth that favours each. So those differences aren't site preferences. In a growth in which the host is poorest in Si, the As prefers the site of Si to that of Pt by 2.65 eV. In a growth in which the host is poorest in Pt, the As prefers the site of Si to that of Pt by 0.53 eV. At saturation the heat on Si is 0.95 eV, with chemical potentials, counted from the elements at 0 K, of −0.78 eV for As and −1.88 eV for Si, in equilibrium with solid Pt₅Si₂ from our own calculations and solid PtAs₂ from the Materials Project. That heat depends on how stable solid Pt₅Si₂ really is, for which only a predicted structure was used. The higher that is, the less dissolves.", "Relaxing moves the nearest atoms: 8 Pt by 0.07 Å outwards on average. By the cell's stress and the host's bulk modulus, each atom of As would swell the crystal by 4.8 Å³, or 31% of a mean atom's volume. For the fixed cell's strain, 0.01 eV has been taken off its energy there. No moment was put on the solute."]}, "run_times": {"this_property": ["Our DFT code, r²SCAN single point, 7 runs: from 9 s (3 atoms, 3,072 k-points) to 87 s (48 atoms, 192 k-points) on 16 vCPUs (AMD EPYC), summing to 4.4 min.", "Our DFT code, r²SCAN relaxation in a fixed cell, 4 runs (48 atoms, 3×3×3 k-mesh): from 16 s (4 steps) to 39 s (5 steps) on 16 vCPUs (AMD EPYC), summing to 1.9 min.", "Its runs, timed or not, include those on the perfect crystal, but not any shared ones behind its elements' energies and its competing phases."]}}